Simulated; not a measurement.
{"step": "Al(N(CH3)2)2(iPr-amd)* → Al(N(CH3)2)(iPr-amd)* + N(CH3)2*", "abbreviations": {"iPr-amd": "N,N'-diisopropylacetamidinate, C8H17N2"}, "face": "CoAl(110)", "about": "Part of a network of reactions for the thermal atomic layer deposition of CoAl on itself. The slab was cut from the crystal at rev-vdW-DF2's lattice (a = 2.839 Å), and is 6.2 Å thick, with its lowest 50% of atoms held and Al and Co outermost. It's the face that NiAl and RhAl have lowest in rev-vdW-DF2, and its surface energy is 5% above that of CoAl's own lowest, (210), at the middle of the film's range of chemical potentials. In rev-vdW-DF2's tests of this slab with Cl, CO and an adatom, a finer k-mesh than the energies' moved an energy of adsorption by up to 0.02 eV (0.8%), a wider cell (where the site was the same) by 0.006 eV (0.3%), and more held layers by 0.04 eV (1.9%), where the percentages are of those energies' mean size. The clean slab has no moment in rev-vdW-DF2, but r²SCAN+rVV10 has a magnetic state that is 41 meV an atom lower, which isn't used.", "method": "Plane-wave PAW DFT in our DFT code. rev-vdW-DF2 made the structures and vibrations, from starts that learned potentials proposed, and r²SCAN+rVV10, optB88-vdW and RPBE are single points on those structures. optB88-vdW is close kin to rev-vdW-DF2, so their agreement shows little, and RPBE has no dispersion, so it binds large fragments too weakly. A star marks what is adsorbed. Each fragment is alone in its cell on a clean face, where a film that grows is crowded and rough. Energies are electronic, with no zero-point energy unless they say so. The slab is Al56Co56, with its lowest 56 atoms held, in a cell of 1.60 nm² by 27.5 Å, with a dipole correction. Its k-mesh is 2×2 shifted for structures and 2×2 shifted for energies, which are extrapolated from a Gaussian smearing of 0.2 eV. Each energy had a search for lower electronic states. rev-vdW-DF2's also tested for a magnet, and the other methods have spin only where it found one. Wavenumbers are with the slab held still, so by the reduced mass the stretch of a bond to one of its atoms is too low, by up to about half where that atom is much the lighter. Reactants and products are each at their lowest found, and apart, from runs that aren't among those timed here. Free molecules and solids were relaxed in rev-vdW-DF2 too, in cells and meshes of their own, and each method has one cutoff for them and the slab. Atoms count as bonded within 1.22 times the sum of their covalent radii plus 0.1 Å, and hollows of different stacking aren't told apart.", "search": "The learned potential PET-MAD began 18 scans and 40 guesses with the bonds half made, and refined the lowest, which it also tried at 24 other places. Another learned potential climbed from 32 copies of the lowest tops. DFT tried 4 of the lowest paths, and a lower one may exist. Moves between sites and conformers are taken to be faster than the step. One calculator jumped between all these structures, which is the likely cause of any warning on its trajectory's energy.", "known_errors": ["Against 15 barriers of small molecules on Ru, Rh, Ir and NiAl, derived from measurements (three are those of functionals that match molecular beams, one of them RPBE), the mean absolute error was 0.41 eV (46% of the mean size) in rev-vdW-DF2, 0.50 (55%) in r²SCAN+rVV10, 0.35 (39%) in optB88-vdW and 0.16 (18%) in RPBE. On average rev-vdW-DF2 put the 7 from the gas 0.56 eV (77%) too low, the 5 splittings on the surface 0.29 eV (31%) too low and the 3 recombinations 0.28 eV (22%) too high. In rev-vdW-DF2, 29 differences between them of over 0.2 eV (0.87 on average) were 58% off, and 86% had the right sign. So rev-vdW-DF2 missed our pass mark (0.2 eV and 25%, with differences under 50% off and 85% right in sign). RPBE met it. Trends between faces are barely tested. No measured case had a halogen, a precursor or a large ligand, or was on Mo or a silicide.", "In all 26 whole reactions that were checked against tabulated enthalpies (of metal halides, carbonyls and RuO₄), all four methods put the way from the gaseous precursor to the film too far uphill, by a mean 1.6 to 1.9 eV a molecule (47% to 57% of the mean size). Their spread doesn't show this error, and how it's shared among the steps is unknown.", "A random 162 steps were searched again on PET-MAD alone, about three times as hard and from another seed. In rev-vdW-DF2 its top was over 0.1 eV lower (about 14% of a typical barrier) in 24, and that much higher in 11. Only 10 of the lower ones were converged saddles that lead to the products, and those were at most 0.5 eV lower.", "As a test of the program alone, VASP made r²SCAN+rVV10 single points on the same structures for 1099 steps of smaller fragments without spin. Its barriers differed from our DFT code's by a mean 0.004 eV (0.6% of their mean size), and by at most 0.03."], "outcome": "The top is a saddle that was converged on DFT's forces, with a negative curvature along its mode. DFT relaxations from its two sides gave the structures before and after it. Those could stop at 0.05 eV/Å, so either may be a shelf and no true minimum.", "top_above_the_reactants_eV": {"rev-vdW-DF2": 0.54, "r²SCAN+rVV10": 0.48, "optB88-vdW": 0.57, "RPBE": 0.55, "range": "0.09 eV, 17% of their mean size (0.09 eV without RPBE)"}, "top_above_the_free_molecule_eV": {"rev-vdW-DF2": -1.44, "r²SCAN+rVV10": -1.59, "optB88-vdW": -1.57, "RPBE": 1.06, "range": "2.65 eV, 187% of their mean size (0.15 eV without RPBE)", "signs": "differ, but only by RPBE's"}, "reaction_energy_eV": {"rev-vdW-DF2": -0.83, "r²SCAN+rVV10": -1.07, "optB88-vdW": -0.73, "RPBE": -0.9, "range": "0.34 eV, 39% of their mean size (0.34 eV without RPBE)", "signs": "agree"}, "rates": {"about": "By transition-state theory, at kT/h over the highest in free energy of the top and the two sides, with no tunnelling, diffusion or count of equivalent paths. Where two fragments meet, a constant is per site, and is to be multiplied by both coverages. The adsorbate's atoms vibrate harmonically on a rigid slab, with imaginary modes and those under 50 cm⁻¹ raised to that, which understates the entropy of what is loosely bound.", "°C": [200, 300, 400], "forward": {"rev-vdW-DF2_zero_point_change_to_the_top_eV": -0.05, "rev-vdW-DF2_prefactor_over_the_top_at_300_°C_per_s": "1.2e+13", "log10_rate_constant_per_s": {"rev-vdW-DF2": [7.8, 8.8, 9.5], "r²SCAN+rVV10": [8.5, 9.3, 9.9], "optB88-vdW": [7.5, 8.5, 9.2], "RPBE": [7.7, 8.7, 9.4], "range": [1.0, 0.8, 0.7], "range_without_RPBE": [1.0, 0.8, 0.7]}}, "backward": {"rev-vdW-DF2_zero_point_change_to_the_top_eV": -0.01, "rev-vdW-DF2_prefactor_over_the_top_at_300_°C_per_s": "2.5e+12", "log10_rate_constant_per_s": {"rev-vdW-DF2": [-2.1, 0.4, 2.2], "r²SCAN+rVV10": [-4.1, -1.2, 0.9], "optB88-vdW": [-1.4, 1.0, 2.7], "RPBE": [-3.0, -0.3, 1.6], "range": [2.7, 2.2, 1.8], "range_without_RPBE": [2.7, 2.2, 1.8]}}, "from_the_gas": {"about": "Of an ideal gas that is trapped at every collision, and then either leaves or takes this step, on 15 sites a nm².", "collisions_per_site_and_s_at_10_Pa": [5000.0, 4600.0, 4200.0], "log10_chance_per_collision": {"rev-vdW-DF2": [0.0, 0.0, 0.0], "r²SCAN+rVV10": [0.0, 0.0, 0.0], "optB88-vdW": [0.0, 0.0, 0.0], "RPBE": [-20.9, -18.8, -17.3], "range": [20.9, 18.8, 17.3], "range_without_RPBE": [0.0, 0.0, 0.0]}}}, "in_rev-vdW-DF2": {"apart": {"Al(N(CH3)2)2(iPr-amd)*": "Al to 2 Al and 1 Co; N to 1 Al (×2)", "Al(N(CH3)2)(iPr-amd)*": "Al to 1 Al and 1 Co; N to 1 Al", "N(CH3)2*": "N to 1 Al and 1 Co; H to 1 Co"}, "along_the_path": {"before": {"eV_against_the_top_on_the_structures_mesh": -0.55, "parting_Al1–N33_Å": 1.99, "bonded": "Al to 2 Al and 1 Co; N to 1 Al (×2)"}, "top": {"eV_against_the_top_on_the_structures_mesh": 0.0, "parting_Al1–N33_Å": 2.79, "bonded": "Al to 2 Al and 1 Co; N to 1 Al (×2)"}, "after": {"eV_against_the_top_on_the_structures_mesh": -0.78, "parting_Al1–N33_Å": 3.96, "bonded": "Al to 1 Al and 1 Co; N to 1 Al and 1 Co; H to 1 Co; N to 1 Al"}}, "at_the_top": {"bonds_to_the_slab_Å": {"Al1–Co(s)": [2.44], "Al1–Al(s)": [2.95, 3.01], "N33–Al(s)": [1.92], "N42–Al(s)": [2.05]}, "own_bonds_Å": {"Al1–C6": 2.45, "C2–C6": 1.51, "Al1–N7": 1.94, "C6–N7": 1.34, "N7–C8": 1.45, "C8–C10": 1.53, "C8–C14": 1.53, "Al1–N18": 2.1, "C6–N18": 1.33, "N18–C19": 1.47, "C19–C21": 1.54, "C19–C25": 1.54, "C29–N33": 1.46, "N33–C34": 1.46, "Al1–N42": 1.99, "C38–N42": 1.48, "N42–C43": 1.48}, "bader_charge_e": -0.39, "bader_charges_e": {"Al1": 2.11, "C2": 0.02, "C6": 0.99, "N7": -1.36, "C8": 0.37, "C10": 0.01, "C14": 0.01, "N18": -1.27, "C19": 0.37, "C21": 0.02, "C25": 0.02, "C29": 0.32, "N33": -1.32, "C34": 0.31, "C38": 0.29, "N42": -1.46, "C43": 0.28}, "work_function_eV": {"clean": 5.01, "with_it": 3.57}, "d_band_centre_of_the_bonded_atoms_when_clean_eV": -0.72, "largest_move_of_a_slab_atom_Å": 0.33, "wavenumbers_cm-1": "179i 37 44 46 69 84 87 96 100 112 125 136 139 157 161 173 178 185 195 210 212 230 231 235 243 251 258 264 270 281 289 300 304 304 331 361 395 409 427 438 444 460 471 489 575 589 682 770 798 856 878 892 895 902 915 917 920 988 1009 1017 1020 1055 1062 1066 1092 1094 1097 1108 1121 1125 1128 1130 1147 1198 1200 1204 1248 1273 1313 1333 1340 1343 1350 1363 1367 1369 1374 1389 1390 1399 1404 1412 1420 1421 1425 1430 1431 1433 1435 1437 1443 1444 1446 1447 1449 1457 1465 1471 1506 2520 2811 2874 2877 2887 2889 2911 2925 2928 2932 2935 2941 2950 2953 2956 2969 2969 2991 2995 2999 3002 3005 3007 3011 3018 3033 3034 3058 3094", "structure_Å": "Al1 0.00 0.00 2.26; C2 1.52 0.96 5.77; H3 2.55 1.29 5.67; H4 1.47 0.20 6.56; H5 0.92 1.82 6.09; C6 0.99 0.44 4.46; N7 1.39 0.91 3.27; C8 2.52 1.77 3.00; H9 2.54 1.85 1.87; C10 3.88 1.17 3.38; H11 3.97 0.15 2.99; H12 4.06 1.14 4.46; H13 4.69 1.78 2.93; C14 2.35 3.21 3.49; H15 1.39 3.63 3.15; H16 2.38 3.28 4.59; H17 3.16 3.84 3.09; N18 0.02 -0.46 4.32; C19 -0.74 -1.06 5.43; H20 -1.56 -1.61 4.93; C21 0.06 -2.10 6.23; H22 0.83 -1.64 6.87; H23 0.56 -2.82 5.57; H24 -0.62 -2.66 6.89; C25 -1.41 -0.06 6.39; H26 -1.91 0.75 5.85; H27 -2.17 -0.59 6.98; H28 -0.70 0.38 7.09; C29 -0.62 -3.41 2.84; H30 -0.53 -4.52 2.80; H31 -0.58 -3.11 3.89; H32 -1.62 -3.15 2.44; N33 0.43 -2.75 2.07; C34 1.73 -2.96 2.72; H35 1.78 -2.42 3.69; H36 2.55 -2.58 2.07; H37 1.93 -4.03 2.90; C38 -1.73 2.22 3.05; H39 -1.47 2.10 4.11; H40 -2.72 2.72 2.98; H41 -0.99 2.88 2.57; N42 -1.77 0.91 2.36; C43 -2.85 0.10 2.95; H44 -3.84 0.53 2.71; H45 -2.76 0.04 4.05; H46 -2.83 -0.93 2.54; Al(s) -1.97 1.04 0.33; Al(s) 0.30 -2.21 0.23; Co(s) 0.33 0.19 -0.15"}}, "notes": ["Whatever has over nine atoms other than H is in a wider cell than the rest. Each energy is taken against its own cell's clean slab.", "In RPBE the reactant lies above the free molecule at this structure, so that method's rates here mean little.", "No barrier was sought between the gas and its adsorbed state."], "run_times": ["a search for a fragment's poses with the learned potential PET-MAD (158 atoms): 1,939 s on 16 vCPUs (AMD EPYC).", "a search for a step's saddles with the learned potential PET-MAD (158 atoms): 1,799 s on 16 vCPUs (Intel Xeon).", "rev-vdW-DF2 search for a saddle and its ends in our DFT code, with the learned potential PET-MAD choosing the steps, 2 runs (158 atoms): 2,046 to 3,790 s each on 16 vCPUs (Intel Xeon).", "rev-vdW-DF2 relaxation of a slab in our DFT code (112 atoms): 90 s on 16 vCPUs (AMD EPYC).", "rev-vdW-DF2 single point on a slab in our DFT code, with a search for lower electronic states, 3 runs (112 to 158 atoms): 52 to 1,877 s each on 16 vCPUs (AMD EPYC).", "r²SCAN+rVV10 single point on a slab in our DFT code, with a search for lower electronic states, 2 runs (112 to 158 atoms): 224 to 339 s each on 16 vCPUs (AMD EPYC, Intel Xeon).", "optB88-vdW single point on a slab in our DFT code, with a search for lower electronic states, 2 runs (112 to 158 atoms): 51 to 111 s each on 16 vCPUs (AMD EPYC, Intel Xeon).", "RPBE single point on a slab in our DFT code, with a search for lower electronic states, 2 runs (112 to 158 atoms): 48 to 116 s each on 16 vCPUs (AMD EPYC, Intel Xeon).", "searches for saddles and their ends with a learned potential, and not DFT (158 atoms): 30 s on one shared H100.", "rev-vdW-DF2 force constants of an adsorbate by finite differences in our DFT code, 8 runs (158 atoms): 967 to 3,961 s each on 16 vCPUs (AMD EPYC, Intel Xeon)."]}